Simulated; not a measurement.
{"formula": "Sn3N4", "space_group": "Fd-3m", "property": "the elastic constants, and the bulk, shear and Young's moduli", "method": {"name": "small strains, starting from the crystal as relaxed in PBE+D3", "program": "our DFT code", "run_in": "PBE+D3", "as_run": ["Our DFT code strained the relaxed crystal, in PBE+D3."], "in_general": "The cell is strained slightly along each independent direction, its atoms are relaxed, and the elastic constants are read from the stresses, in the ground state's own method and magnetic order. The moduli are Hill's means for a dense polycrystal at 0 K. They say how a perfect crystal gives at first, and nothing of when it yields or breaks. Our DFT code, VASP or ABINIT gives the forces and stresses, and our own scripts fit the constants to them. Outside our DFT code they also relax the atoms, and they correct VASP's stress for its cutoff."}, "notes": ["Our DFT code strained the relaxed crystal, in PBE+D3."], "values": {"bulk_modulus_in_GPa": 170, "shear_modulus_in_GPa": 96, "Young's_modulus_in_GPa": 243}, "structure": {"origin_choice": 2, "cell": {"a": 9.074}, "sites": [["Sn", "8a", 0.125, 0.125, 0.125], ["Sn", "16d", 0.5, 0.5, 0.5], ["N", "32e", 0.2589, 0.2589, 0.2589]], "relaxed_in": "PBE+D3", "starting_structure": "a calculated one from the Materials Project"}, "notes_on_the_results": {"notes": ["Elastic constants in GPa (atoms relaxed under strains of about 1%): C₁₁ = 254, C₁₂ = 128, C₄₄ = 128.", "A polycrystal, by Hill's mean: bulk modulus 170 GPa, shear modulus 96.4 GPa, Young's modulus 243 GPa, Poisson's ratio 0.26."]}, "run_times": {"this_calculation": ["Our DFT code, PBE+D3 relaxation in a fixed cell for the elastic constants, 2 runs (14 atoms, 11×11×11 k-mesh): 27 s (4 steps) and 28 s (5 steps) on 16 vCPUs (AMD EPYC)."]}}